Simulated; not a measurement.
{"formula": "BaCaGe", "space_group": "P4/nmm", "property": "elastic stiffness", "method": {"name": "r²SCAN, from the stresses under strains of about 1% with the atoms relaxed, at 0 K", "program": "dft", "known_error": "In our tests of r²SCAN on semiconductors and insulators without moments, the bulk modulus was typically 6% from the measured one (167 crystals), and the shear modulus 4%, mostly too high (57). The strained cells have tetrahedra with Blöchl's correction."}, "notes": ["The constants are the independent ones, in Voigt's notation, with x along a and y in the plane of a and b.", "The first three moduli are a polycrystal's, as Hill's means of Reuss's and Voigt's bounds, and they give the sound speeds and the Debye temperature. The hydrostatic bulk modulus is a single crystal's, in the limit of zero pressure. The minimum conductivity is Cahill's estimate of what vibrations alone would carry in the same solid fully disordered, at high temperature, and isn't the crystal's.", "An elastically stable crystal can still have unstable vibrations."], "caution": "The crystal's structure or ground state is in some doubt; see the notes after the results.", "structure": {"origin_choice": 2, "cell": {"a": 5.08, "c": 7.917}, "sites": [["Ba", "2c", 0.25, 0.25, 0.3637], ["Ca", "2a", 0.75, 0.25, 0], ["Ge", "2c", 0.25, 0.25, 0.7824]], "relaxed_in": "r²SCAN", "starting_structure": "a calculated one from the Alexandria database"}, "values": {"bulk_modulus_GPa": 31.5, "shear_modulus_GPa": 17.2, "young_modulus_GPa": 43.7, "poisson_ratio": 0.27, "elastically_stable": true, "elastic_constants_GPa": {"C11": 62.1, "C12": 5.5, "C13": 23.2, "C33": 57.2, "C44": 12.2, "C66": 23.9}, "density_g_per_cm3": 4.06, "hydrostatic_bulk_modulus_GPa": 31.3, "bulk_modulus_bounds_GPa": [31.3, 31.7], "shear_modulus_bounds_GPa": [16.2, 18.3], "universal_anisotropy_index": 0.66, "bulk_over_shear_modulus": 1.83, "young_moduli_along_x_y_z_GPa": [52.4, 52.4, 41.3], "linear_compressibilities_along_x_y_z_per_TPa": [12.2, 12.2, 7.6], "longitudinal_sound_speed_km_per_s": 3.66, "transverse_sound_speed_km_per_s": 2.06, "mean_sound_speed_km_per_s": 2.29, "debye_temperature_K": 210, "minimum_lattice_thermal_conductivity_W_per_m_K": 0.41}, "ground_state": {"method": "r²SCAN", "program": "dft", "energy_above_hull_meV_per_atom": 0, "magnetic_order": "none"}, "notes_on_the_results": {"notes": ["The remaining notes are on the crystal's structure and ground state.", "In r²SCAN, a gap as narrow as this crystal's is often half the real one, or less."]}, "run_times": {"this_property": ["r²SCAN relaxation in a fixed cell for the elastic constants, 4 runs (6 atoms, 1,521 k-points, 4 steps): 20 to 42 s each on 16 vCPUs (AMD EPYC), summing to 2.0 min."]}}